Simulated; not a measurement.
{"formula": "SrCaSi", "space_group": "Pnma", "property": "band gap", "method": {"name": "HSE06, without phonons or spin–orbit coupling, but for the values that name the coupling", "program": "dft"}, "notes": ["HSE06's band edges were sought on its k-mesh, at points where the ground state's bands lie at or near their edges, and where its own levels pointed to a narrower gap. So a place that symmetry doesn't fix is usually taken from those bands, and is only rough.", "Coordinates of k are in the reciprocal axes of the conventional cell."], "values": {"band_gap_eV": 0.85, "gap_type": "indirect, but nearly direct", "valence_top_at": "near k = (0, 0.04, 0)", "conduction_bottom_at": "Γ", "least_direct_gap_eV": 0.86, "least_direct_gap_at": "Γ", "band_gap_with_spin_orbit_eV": 0.85}, "structure": {"cell": {"a": 8.096, "b": 4.934, "c": 9.1}, "sites": [["Sr", "4c", 0.0216, 0.25, 0.1793], ["Ca", "4c", 0.1475, 0.25, 0.5744], ["Si", "4c", 0.2681, 0.25, 0.8949]], "relaxed_in": "r²SCAN", "starting_structure": "a measured one from the Crystallography Open Database"}, "ground_state": {"method": "r²SCAN", "program": "dft", "energy_above_hull_meV_per_atom": 0, "band_gap_eV": 0.69, "magnetic_order": "none"}, "notes_on_the_results": {"notes": ["At their nearest, the two edges' k-points lie 0.05 Å⁻¹ apart.", "Spin–orbit coupling doesn't change the gap in r²SCAN on this structure, and so is taken not to change HSE06's."], "on_the_method": {"known_error": "In our tests on 27 semiconductors to which it gave under 1 eV, HSE06 missed the measured gap by 0.2 eV on average."}}, "run_times": {"this_property": ["HSE06 single point with band energies (12 atoms, 54 k-points, bands at 3 k-points): 1.9 min on 16 vCPUs (AMD EPYC).", "r²SCAN+SOC single point with band energies (12 atoms, 54 k-points, with a search for the band edges): 4.5 min on 16 vCPUs (Intel Xeon).", "Together these used 1.7 vCPU-hours.", "Of these, the runs added for a study of the band edges with spin–orbit coupling used 71 vCPU-minutes."]}}